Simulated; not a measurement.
{"material": "TaC on SiGe(001)", "family": "metallic compounds on silicon and germanium", "design": {"semiconductor": "SiGe", "face": "(001)", "contact": "TaC"}, "name": "TaC on SiGe(001)", "semiconductor": "SiGe", "semiconductor_face": "(001)", "contact": "TaC", "contact_structure": "rock salt", "contact_space_group": "Fm-3m", "spin": "none, so any magnetic order is left out", "terminating_element": null, "segregated_element": null, "method": "Periodic cells of alternating semiconductor and contact, each with two interfaces and its own orientation of the contact, which takes the strain. The learned potential PET-MAD chose each cell's endings and arrangement. Our DFT code then relaxed all but the semiconductor's middle in r²SCAN (PAW, 480 eV). A barrier joins r²SCAN's Fermi level to the bulk's HSE06 band edges through the electrostatic potential in that middle, with spin–orbit coupling in the valence edge. It and the interface energy are means of the cell's two interfaces. The interface energy is against the bulk semiconductor and the strained contact, whose strain energy is the learned potential's, at the chemical potentials given, which are in the middle of any range that is left free, and against the pure element for any added atoms. That with no reservoir has each cell at the potentials that favour it least, of those that the two crystals allow. A relaxation has settled once its forces are under 0.12 eV/Å and the next step promises under 0.03 eV, or once they are under 0.35 eV/Å and two steps have gained under 0.03 eV.", "check_against_measurements": {"summary": "This method failed its comparison with measurements on such contacts. Against published barriers of 12 compound contacts on Si and Ge, half of them sputtered nitrides and most with one reading, it was 0.30 eV off (root mean square). The difference between two contacts was 0.36 eV off, which is worse than the 0.26 eV of predicting none, and had the right sign in only 7 of 18 pairs that differ by 0.2 eV or more. Three of the nitrides, including the worst miss, had an amorphous layer at the interface, which the calculation lacks, but it fails without them too. SiGe and interface energies are unchecked. So these values are this method's, and aren't known to be a real contact's.", "properties": {}}, "notes": ["every interface is clean and at 0 K; the search lets the outer 3 to 4 Å of each crystal mix, which for a reactive metal can take up most or all of the contact, as that may be only 11 Å thick", "the search is short and can miss the lowest arrangement, and the barriers have no image lowering or band bending", "the k-mesh is shifted to leave out the zone's centre, so states at a band's very edge aren't sampled; a negative barrier means that the Fermi level lies in the band, and its size is rough", "VASP supplied the band edges' small steps from the k-mesh to the true extrema, and the spin–orbit shift", "SiGe is an ordered crystal, which stands for the alloy with equal parts"], "electron_barrier_eV": 0.66, "hole_barrier_eV": 0.38, "hse06_band_gap_eV": 1.03, "interface_energy_J_per_m2": 1.31, "interface_energy_with_no_reservoir_J_per_m2": 2.0, "values_are": "means over the cells", "cells_without_a_result": 0, "barrier_standard_error_eV": 0.1, "barrier_standard_error_is": "from the 0.14 eV by which such a contact's cells usually scatter", "chemical_potentials_against_the_elements_eV": {"Si": 0.01, "Ge": 0.01, "Ta": -0.74, "C": -0.74}, "cells": [{"contact_face": "(111)", "contact_strains_percent": [1.5, -2.4], "area_angstrom2": 76.9, "formula": "C45Ge42Si45Ta54", "electron_barrier_eV": 0.63, "hole_barrier_eV": 0.41, "interface_energy_J_per_m2": 1.21, "k_mesh": [6, 2, 1], "largest_force_eV_per_angstrom": 0.06, "relaxation_settled": true, "thickest_mixed_layer_angstrom": 0.0, "contact_atoms": 99, "contact_atoms_over_3.6_angstrom_from_the_semiconductors": 71, "structure_from_the_learned_potential": {"lattice_angstrom": [[3.921, 3.921, 0.0], [-11.762, 7.841, 0.0], [0.737, 0.715, 39.087]], "species": ["Ta", "Ta", "Ta", "Ta", "Ta", "Ta", "Ta", "Ta", "Ta", "C", "C", "C", "C", "C", "C", "C", "C", "C", "Ta", "Ta", "Ta", "Ta", "Ta", "Ta", "Ta", "Ta", "Ta", "Si", "Si", "Si", "Si", "Si", "Ge", "Ge", "Ge", "Ge", "Ge", "Si", "Si", "Si", "Si", "Si", "Ge", "Ge", "Ge", "Ge", "Ge", "Si", "Si", "Si", "Si", "Si", "Ge", "Ge", "Ge", "Ge", "Ge", "Si", "Si", "Si", "Si", "Si", "Ge", "Ge", "Ge", "Ge", "Ge", "Si", "Si", "Si", "Si", "Si", "Ge", "Ge", "Ge", "Ge", "Ge", "Si", "Si", "Si", "Si", "Si", "Ge", "Ge", "Ge", "Ge", "Ge", "Si", "Si", "Si", "Si", "Si", "Ge", "Ge", "Ge", "Ge", "Ge", "Si", "Si", "Si", "Si", "Si", "Ge", "Ge", "Ge", "Ge", "Ge", "Si", "Si", "Si", "Ge", "Si", "Ge", "Si", "Ta", "Ta", "Ta", "Ta", "Ta", "Ta", "Ta", "Ta", "Ta", "C", "C", "C", "C", "C", "C", "C", "C", "C", "Ta", "Ta", "Ta", "Ta", "Ta", "Ta", "Ta", "Ta", "Ta", "C", "C", "C", "C", "C", "C", "C", "C", "C", "Ta", "Ta", "Ta", "Ta", "Ta", "Ta", "Ta", "Ta", "Ta", "C", "C", "C", "C", "C", "C", "C", "C", "C", "Ta", "Ta", "Ta", "Ta", "Ta", "Ta", "Ta", "Ta", "Ta", "C", "C", "C", "C", "C", "C", "C", "C", "C"], "cartesian_positions_angstrom": [[-3.273, 6.623, -16.277], [-5.526, 8.82, -16.238], [-1.146, 4.448, -16.241], [-4.172, 3.542, -16.242], [1.07, 2.258, -16.224], [-7.648, 10.982, -16.219], [-6.381, 5.752, -16.224], [-8.541, 7.907, -16.206], [-2.027, 1.4, -16.206], [-3.771, 8.363, -15.014], [-4.591, 5.32, -14.994], [0.578, 4.029, -14.971], [-0.251, 0.978, -14.966], [-1.541, 6.18, -14.932], [-8.95, 9.682, -14.918], [-6.821, 7.497, -14.892], [-9.82, 6.602, -14.878], [-2.438, 3.138, -14.887], [-5.91, 4.019, -13.832], [-5.001, 7.08, -13.837], [2.355, 3.631, -13.784], [-2.902, 4.883, -13.788], [-10.259, 8.338, -13.755], [-0.633, 2.731, -13.762], [-7.268, 9.224, -13.71], [-8.063, 6.133, -13.672], [0.164, 5.76, -13.657], [-4.348, 3.88, -11.8], [-3.574, 7.869, -11.796], [-8.588, 7.932, -11.767], [0.685, 3.862, -11.756], [3.875, 3.885, -11.714], [-3.899, 5.876, -10.463], [-7.902, 5.928, -10.467], [0.057, 5.841, -10.458], [-0.001, 1.976, -10.381], [-7.836, 9.766, -10.357], [-5.893, 5.948, -9.097], [-1.941, 5.818, -9.074], [-1.952, 2.045, -9.015], [-5.882, 9.737, -9.005], [1.952, 1.961, -8.986], [-1.96, 7.848, -7.729], [1.966, 3.958, -7.646], [-9.81, 7.814, -7.634], [-5.867, 7.815, -7.597], [-1.965, 3.948, -7.585], [-0.004, 0.001, -6.242], [-3.885, 7.836, -6.256], [-7.849, 7.834, -6.238], [0.015, 3.929, -6.234], [-3.956, 3.928, -6.255], [0.0, 1.96, -4.852], [-7.841, 5.881, -4.852], [-7.841, 9.802, -4.852], [0.0, 5.881, -4.852], [-3.921, 5.881, -4.852], [-5.881, 9.802, -3.465], [-1.96, 5.881, -3.465], [-5.881, 5.881, -3.465], [1.96, 1.96, -3.465], [-1.96, 1.96, -3.465], [-9.802, 7.841, -2.079], [-5.881, 3.921, -2.079], [-5.881, 7.841, -2.079], [1.96, 3.921, -2.079], [-1.96, 3.921, -2.079], [-3.921, 7.841, -0.693], [0.0, 3.921, -0.693], [-3.921, 3.921, -0.693], [-7.841, 7.841, -0.693], [0.0, 0.0, -0.693], [-7.841, 5.881, 0.693], [0.0, 5.881, 0.693], [-3.921, 5.881, 0.693], [-7.841, 9.802, 0.693], [0.0, 1.96, 0.693], [-1.96, 5.881, 2.079], [1.96, 1.96, 2.079], [-1.96, 1.96, 2.079], [-5.881, 5.881, 2.079], [-5.881, 9.802, 2.079], [-5.881, 3.921, 3.465], [1.96, 3.921, 3.465], [-1.96, 3.921, 3.465], [-5.881, 7.841, 3.465], [-9.802, 7.841, 3.465], [0.0, 3.921, 4.852], [-7.841, 7.841, 4.852], [0.0, 0.0, 4.852], [-3.921, 3.921, 4.852], [-3.921, 7.841, 4.852], [0.018, 5.869, 6.247], [-7.758, 9.794, 6.204], [-0.072, 1.968, 6.231], [-3.926, 5.883, 6.308], [-7.841, 5.884, 6.247], [1.981, 1.976, 7.426], [-1.9, 5.815, 7.677], [-5.84, 9.818, 7.693], [-5.943, 5.943, 7.698], [-2.002, 1.933, 7.726], [-9.817, 7.975, 8.898], [-5.833, 3.912, 8.955], [2.07, 3.776, 8.943], [-1.894, 3.884, 9.23], [-5.914, 7.923, 9.229], [-11.694, 7.844, 10.422], [0.286, 3.089, 10.464], [-3.736, 7.385, 10.495], [-0.16, 5.563, 10.537], [-8.027, 8.551, 10.483], [-8.317, 5.858, 10.556], [-3.974, 4.306, 10.521], [-1.789, 3.788, 12.441], [-6.124, 8.109, 12.469], [-8.341, 10.248, 12.53], [1.213, 4.582, 12.596], [-9.172, 7.235, 12.597], [0.331, 1.559, 12.562], [-4.006, 5.901, 12.6], [-0.92, 6.813, 12.658], [-7.038, 5.002, 12.669], [-6.598, 9.82, 13.693], [-2.243, 5.462, 13.734], [-3.086, 2.456, 13.749], [-7.451, 6.82, 13.757], [-0.092, 3.341, 13.754], [-9.662, 8.993, 13.751], [2.992, 4.172, 13.767], [-4.435, 7.687, 13.792], [-5.272, 4.638, 13.85], [-1.347, 2.036, 15.015], [-5.711, 6.412, 15.044], [-7.889, 8.564, 15.035], [-10.949, 7.661, 15.028], [1.681, 2.88, 15.034], [-3.505, 4.193, 15.067], [-4.87, 9.432, 15.067], [-0.499, 5.064, 15.072], [-2.682, 7.209, 15.08], [-9.185, 7.269, 16.351], [-6.145, 8.146, 16.365], [0.396, 1.583, 16.342], [-8.323, 10.31, 16.346], [-1.763, 3.769, 16.368], [1.272, 4.648, 16.346], [-3.967, 5.944, 16.373], [-0.906, 6.822, 16.364], [-7.018, 5.08, 16.354], [3.022, 4.223, 17.672], [-9.609, 9.014, 17.672], [-3.067, 2.478, 17.677], [-0.015, 3.343, 17.679], [-5.256, 4.659, 17.678], [-2.197, 5.528, 17.688], [-7.434, 6.84, 17.677], [-4.387, 7.71, 17.688], [-6.563, 9.896, 17.679], [-10.903, 7.729, 18.953], [-7.855, 8.598, 18.955], [-1.31, 2.057, 18.954], [1.738, 2.93, 18.952], [-3.493, 4.237, 18.953], [-0.435, 5.104, 18.953], [-5.679, 6.42, 18.954], [-2.624, 7.291, 18.951], [-4.806, 9.471, 18.955], [1.323, 4.684, 20.228], [0.446, 1.642, 20.23], [-0.863, 6.865, 20.219], [-1.729, 3.814, 20.226], [-6.967, 5.128, 20.225], [-3.915, 5.999, 20.218], [-9.149, 7.305, 20.232], [-6.095, 8.177, 20.231], [-8.27, 10.354, 20.231], [3.085, 4.278, 21.565], [-9.555, 9.062, 21.56], [-3.03, 2.514, 21.541], [0.027, 3.394, 21.561], [-5.192, 4.715, 21.541], [-2.159, 5.566, 21.536], [-7.398, 6.882, 21.553], [-4.336, 7.76, 21.551], [-6.532, 9.927, 21.557]]}, "structure_relaxed_in_r2scan": {"lattice_angstrom": [[3.921, 3.921, 0.0], [-11.762, 7.841, 0.0], [0.776, 0.677, 39.077]], "species": ["Ta", "Ta", "Ta", "Ta", "Ta", "Ta", "Ta", "Ta", "Ta", "C", "C", "C", "C", "C", "C", "C", "C", "C", "Ta", "Ta", "Ta", "Ta", "Ta", "Ta", "Ta", "Ta", "Ta", "Si", "Si", "Si", "Si", "Si", "Ge", "Ge", "Ge", "Ge", "Ge", "Si", "Si", "Si", "Si", "Si", "Ge", "Ge", "Ge", "Ge", "Ge", "Si", "Si", "Si", "Si", "Si", "Ge", "Ge", "Ge", "Ge", "Ge", "Si", "Si", "Si", "Si", "Si", "Ge", "Ge", "Ge", "Ge", "Ge", "Si", "Si", "Si", "Si", "Si", "Ge", "Ge", "Ge", "Ge", "Ge", "Si", "Si", "Si", "Si", "Si", "Ge", "Ge", "Ge", "Ge", "Ge", "Si", "Si", "Si", "Si", "Si", "Ge", "Ge", "Ge", "Ge", "Ge", "Si", "Si", "Si", "Si", "Si", "Ge", "Ge", "Ge", "Ge", "Ge", "Si", "Si", "Si", "Ge", "Si", "Ge", "Si", "Ta", "Ta", "Ta", "Ta", "Ta", "Ta", "Ta", "Ta", "Ta", "C", "C", "C", "C", "C", "C", "C", "C", "C", "Ta", "Ta", "Ta", "Ta", "Ta", "Ta", "Ta", "Ta", "Ta", "C", "C", "C", "C", "C", "C", "C", "C", "C", "Ta", "Ta", "Ta", "Ta", "Ta", "Ta", "Ta", "Ta", "Ta", "C", "C", "C", "C", "C", "C", "C", "C", "C", "Ta", "Ta", "Ta", "Ta", "Ta", "Ta", "Ta", "Ta", "Ta", "C", "C", "C", "C", "C", "C", "C", "C", "C"], "cartesian_positions_angstrom": [[-3.332, 6.571, -16.246], [-5.532, 8.771, -16.222], [-1.164, 4.407, -16.209], [-4.195, 3.528, -16.225], [1.03, 2.206, -16.203], [-7.694, 10.934, -16.212], [-6.393, 5.703, -16.215], [-8.56, 7.878, -16.206], [-2.038, 1.371, -16.207], [-3.801, 8.308, -14.971], [-4.616, 5.285, -14.949], [0.565, 3.973, -14.94], [-0.285, 0.942, -14.945], [-1.566, 6.148, -14.936], [-8.988, 9.632, -14.908], [-6.837, 7.462, -14.914], [-9.846, 6.564, -14.902], [-2.453, 3.113, -14.892], [-5.934, 3.965, -13.811], [-5.06, 7.046, -13.776], [2.348, 3.584, -13.761], [-2.912, 4.845, -13.758], [-10.292, 8.279, -13.756], [-0.688, 2.689, -13.709], [-7.287, 9.178, -13.717], [-8.108, 6.104, -13.694], [0.146, 5.733, -13.681], [-4.354, 3.846, -11.762], [-3.614, 7.86, -11.743], [-8.604, 7.902, -11.751], [0.703, 3.879, -11.728], [3.892, 3.922, -11.652], [-3.897, 5.844, -10.435], [-7.9, 5.931, -10.453], [0.038, 5.826, -10.427], [-0.038, 2.012, -10.356], [-7.826, 9.748, -10.374], [-5.898, 5.946, -9.076], [-1.941, 5.799, -9.033], [-1.979, 2.043, -8.975], [-5.878, 9.734, -8.992], [1.954, 1.962, -8.997], [-1.967, 7.844, -7.726], [1.962, 3.946, -7.638], [-9.808, 7.816, -7.638], [-5.866, 7.818, -7.588], [-1.977, 3.938, -7.553], [-0.001, 0.001, -6.242], [-3.889, 7.833, -6.25], [-7.847, 7.834, -6.238], [0.01, 3.924, -6.229], [-3.966, 3.929, -6.245], [0.0, 1.96, -4.852], [-7.841, 5.881, -4.852], [-7.841, 9.802, -4.852], [0.0, 5.881, -4.852], [-3.921, 5.881, -4.852], [-5.881, 9.802, -3.465], [-1.96, 5.881, -3.465], [-5.881, 5.881, -3.465], [1.96, 1.96, -3.465], [-1.96, 1.96, -3.465], [-9.802, 7.841, -2.079], [-5.881, 3.921, -2.079], [-5.881, 7.841, -2.079], [1.96, 3.921, -2.079], [-1.96, 3.921, -2.079], [-3.921, 7.841, -0.693], [0.0, 3.921, -0.693], [-3.921, 3.921, -0.693], [-7.841, 7.841, -0.693], [0.0, 0.0, -0.693], [-7.841, 5.881, 0.693], [0.0, 5.881, 0.693], [-3.921, 5.881, 0.693], [-7.841, 9.802, 0.693], [0.0, 1.96, 0.693], [-1.96, 5.881, 2.079], [1.96, 1.96, 2.079], [-1.96, 1.96, 2.079], [-5.881, 5.881, 2.079], [-5.881, 9.802, 2.079], [-5.881, 3.921, 3.465], [1.96, 3.921, 3.465], [-1.96, 3.921, 3.465], [-5.881, 7.841, 3.465], [-9.802, 7.841, 3.465], [0.0, 3.921, 4.852], [-7.841, 7.841, 4.852], [0.0, 0.0, 4.852], [-3.921, 3.921, 4.852], [-3.921, 7.841, 4.852], [0.017, 5.872, 6.238], [-7.759, 9.793, 6.209], [-0.08, 1.968, 6.213], [-3.926, 5.884, 6.31], [-7.862, 5.89, 6.242], [1.963, 1.963, 7.4], [-1.888, 5.814, 7.666], [-5.838, 9.818, 7.71], [-5.961, 5.952, 7.682], [-2.008, 1.943, 7.709], [-9.836, 7.986, 8.897], [-5.856, 3.921, 8.92], [2.036, 3.779, 8.892], [-1.895, 3.867, 9.217], [-5.925, 7.897, 9.233], [-11.738, 7.834, 10.366], [0.281, 3.079, 10.446], [-3.769, 7.383, 10.462], [0.048, 5.662, 10.463], [-8.082, 8.669, 10.466], [-7.98, 6.025, 10.443], [-4.02, 4.344, 10.472], [-1.741, 3.734, 12.48], [-6.073, 8.068, 12.477], [-8.24, 10.246, 12.543], [1.267, 4.574, 12.58], [-9.105, 7.218, 12.573], [0.404, 1.529, 12.54], [-3.913, 5.88, 12.59], [-0.866, 6.796, 12.637], [-6.985, 4.98, 12.64], [-6.522, 9.797, 13.717], [-2.177, 5.444, 13.759], [-3.039, 2.434, 13.763], [-7.391, 6.796, 13.759], [-0.033, 3.302, 13.758], [-9.583, 8.974, 13.741], [3.045, 4.168, 13.756], [-4.382, 7.654, 13.788], [-5.215, 4.62, 13.814], [-1.302, 2.0, 15.031], [-5.655, 6.365, 15.043], [-7.83, 8.535, 15.042], [-10.885, 7.659, 15.024], [1.753, 2.865, 15.024], [-3.47, 4.172, 15.068], [-4.801, 9.409, 15.06], [-0.439, 5.045, 15.059], [-2.61, 7.22, 15.066], [-9.13, 7.235, 16.347], [-6.088, 8.101, 16.358], [0.456, 1.56, 16.342], [-8.259, 10.281, 16.341], [-1.72, 3.734, 16.359], [1.326, 4.608, 16.347], [-3.904, 5.918, 16.366], [-0.85, 6.79, 16.367], [-6.957, 5.049, 16.36], [3.079, 4.172, 17.685], [-9.564, 8.954, 17.692], [-3.012, 2.429, 17.696], [0.018, 3.303, 17.694], [-5.198, 4.606, 17.695], [-2.15, 5.48, 17.704], [-7.382, 6.796, 17.697], [-4.341, 7.658, 17.697], [-6.502, 9.847, 17.688], [-10.861, 7.677, 18.953], [-7.814, 8.546, 18.952], [-1.273, 2.006, 18.954], [1.778, 2.876, 18.954], [-3.454, 4.185, 18.951], [-0.399, 5.054, 18.956], [-5.632, 6.365, 18.956], [-2.584, 7.237, 18.956], [-4.764, 9.418, 18.956], [1.353, 4.635, 20.212], [0.471, 1.59, 20.209], [-0.822, 6.805, 20.206], [-1.706, 3.76, 20.206], [-6.932, 5.076, 20.199], [-3.88, 5.937, 20.21], [-9.12, 7.247, 20.214], [-6.062, 8.121, 20.212], [-8.221, 10.298, 20.205], [3.098, 4.204, 21.557], [-9.538, 8.99, 21.546], [-3.002, 2.453, 21.549], [0.05, 3.326, 21.557], [-5.177, 4.639, 21.538], [-2.132, 5.499, 21.54], [-7.362, 6.81, 21.546], [-4.313, 7.684, 21.546], [-6.503, 9.86, 21.551]]}}, {"contact_face": "(111)", "contact_strains_percent": [5.4, 1.5], "area_angstrom2": 46.1, "formula": "C25Ge26Si27Ta30", "electron_barrier_eV": 0.69, "hole_barrier_eV": 0.35, "interface_energy_J_per_m2": 1.42, "depth_of_the_deepest_atom_whose_bonding_differs_from_the_bulks_angstrom": 4.1, "k_mesh": [6, 4, 1], "largest_force_eV_per_angstrom": 0.045, "relaxation_settled": true, "thickest_mixed_layer_angstrom": 0.0, "contact_atoms": 55, "contact_atoms_over_3.6_angstrom_from_the_semiconductors": 39, "structure_from_the_learned_potential": {"lattice_angstrom": [[3.921, 3.921, 0.0], [-7.841, 3.921, 0.0], [2.309, -0.176, 38.558]], "species": ["Ta", "Ta", "Ta", "Ta", "Ta", "C", "C", "C", "C", "C", "Ta", "Ta", "Ta", "Ta", "Ta", "Ge", "Si", "Si", "Ge", "Si", "Si", "Ge", "Ge", "Ge", "Si", "Si", "Si", "Ge", "Ge", "Ge", "Si", "Si", "Si", "Ge", "Ge", "Ge", "Si", "Si", "Si", "Ge", "Ge", "Ge", "Si", "Si", "Si", "Ge", "Ge", "Ge", "Si", "Si", "Si", "Ge", "Ge", "Ge", "Si", "Si", "Si", "Ge", "Ge", "Ge", "Si", "Si", "Si", "Ge", "Ge", "Ge", "Si", "Si", "Ta", "Ta", "Ta", "Ta", "Ta", "C", "C", "C", "C", "C", "Ta", "Ta", "Ta", "Ta", "Ta", "C", "C", "C", "C", "C", "Ta", "Ta", "Ta", "Ta", "Ta", "C", "C", "C", "C", "C", "Ta", "Ta", "Ta", "Ta", "Ta", "C", "C", "C", "C", "C"], "cartesian_positions_angstrom": [[2.098, 3.564, -14.244], [-1.063, 2.785, -14.253], [-0.283, 5.946, -14.244], [-3.438, 5.138, -14.211], [-6.552, 4.338, -14.172], [0.738, 2.25, -12.989], [1.583, 5.385, -12.998], [-1.601, 4.641, -12.98], [-4.753, 3.811, -12.92], [-3.915, 6.97, -12.91], [-2.886, 3.272, -11.869], [0.234, 4.093, -11.91], [-0.569, 0.953, -11.779], [-5.276, 5.695, -11.834], [-2.115, 6.344, -11.762], [-3.763, 4.847, -9.925], [1.796, 3.58, -9.824], [-0.807, 2.804, -9.866], [0.092, 5.914, -9.81], [1.161, 1.241, -9.656], [-2.003, 5.824, -8.794], [-1.796, 3.531, -7.64], [-6.02, 3.953, -7.615], [1.948, 4.561, -7.595], [-3.905, 3.907, -6.331], [-0.088, 0.023, -6.225], [0.078, 3.916, -6.225], [-3.921, 5.881, -4.852], [0.0, 1.96, -4.852], [-3.921, 1.96, -4.852], [-1.96, 1.96, -3.465], [-1.96, 5.881, -3.465], [1.96, 1.96, -3.465], [-1.96, 3.921, -2.079], [-5.881, 3.921, -2.079], [1.96, 3.921, -2.079], [0.0, 0.0, -0.693], [0.0, 3.921, -0.693], [-3.921, 3.921, -0.693], [0.0, 1.96, 0.693], [-3.921, 1.96, 0.693], [-3.921, 5.881, 0.693], [-1.96, 5.881, 2.079], [1.96, 1.96, 2.079], [-1.96, 1.96, 2.079], [-5.881, 3.921, 3.465], [1.96, 3.921, 3.465], [-1.96, 3.921, 3.465], [0.0, 3.921, 4.852], [-3.921, 3.921, 4.852], [0.0, 0.0, 4.852], [-3.866, 1.954, 6.22], [-3.923, 5.882, 6.274], [-0.049, 1.962, 6.236], [-1.868, 5.864, 7.601], [1.876, 1.999, 7.63], [-1.97, 1.934, 7.703], [-5.892, 3.923, 8.953], [-1.928, 3.92, 9.041], [1.903, 3.912, 9.145], [-3.937, 4.681, 10.161], [-3.876, 7.107, 10.257], [-0.075, 3.762, 10.624], [-1.892, 1.996, 12.32], [1.183, 2.439, 12.359], [-3.981, 3.919, 12.385], [-0.573, 5.174, 12.444], [-3.464, 7.604, 12.502], [-5.503, 2.938, 14.373], [-4.721, 6.106, 14.376], [-2.291, 3.741, 14.457], [-0.047, 1.395, 14.467], [0.813, 4.511, 14.518], [-2.891, 5.565, 15.526], [-6.011, 4.761, 15.527], [-3.646, 2.435, 15.563], [2.625, 3.946, 15.59], [-0.516, 3.215, 15.619], [-4.192, 4.241, 16.783], [-3.394, 7.36, 16.804], [1.319, 2.642, 16.848], [-1.051, 5.063, 16.848], [-1.828, 1.898, 16.875], [-2.371, 3.72, 18.088], [0.769, 4.49, 18.098], [-4.708, 6.055, 18.085], [-5.5, 2.938, 18.085], [-0.008, 1.343, 18.096], [-6.035, 4.739, 19.35], [-2.901, 5.521, 19.35], [-0.533, 3.184, 19.362], [2.591, 3.965, 19.361], [-3.675, 2.39, 19.36], [-4.214, 4.211, 20.583], [-1.079, 4.995, 20.584], [1.279, 2.638, 20.584], [-3.428, 7.345, 20.585], [-1.863, 1.86, 20.583], [-0.053, 1.324, 21.805], [-4.743, 6.027, 21.816], [-2.396, 3.678, 21.814], [0.745, 4.452, 21.807], [-5.522, 2.892, 21.81], [-6.054, 4.707, 23.076], [-2.93, 5.484, 23.081], [-0.582, 3.156, 23.072], [2.571, 3.934, 23.07], [-3.72, 2.355, 23.085]]}, "structure_relaxed_in_r2scan": {"lattice_angstrom": [[3.921, 3.921, 0.0], [-7.841, 3.921, 0.0], [2.374, -0.251, 38.677]], "species": ["Ta", "Ta", "Ta", "Ta", "Ta", "C", "C", "C", "C", "C", "Ta", "Ta", "Ta", "Ta", "Ta", "Ge", "Si", "Si", "Ge", "Si", "Si", "Ge", "Ge", "Ge", "Si", "Si", "Si", "Ge", "Ge", "Ge", "Si", "Si", "Si", "Ge", "Ge", "Ge", "Si", "Si", "Si", "Ge", "Ge", "Ge", "Si", "Si", "Si", "Ge", "Ge", "Ge", "Si", "Si", "Si", "Ge", "Ge", "Ge", "Si", "Si", "Si", "Ge", "Ge", "Ge", "Si", "Si", "Si", "Ge", "Ge", "Ge", "Si", "Si", "Ta", "Ta", "Ta", "Ta", "Ta", "C", "C", "C", "C", "C", "Ta", "Ta", "Ta", "Ta", "Ta", "C", "C", "C", "C", "C", "Ta", "Ta", "Ta", "Ta", "Ta", "C", "C", "C", "C", "C", "Ta", "Ta", "Ta", "Ta", "Ta", "C", "C", "C", "C", "C"], "cartesian_positions_angstrom": [[2.071, 3.68, -14.247], [-1.061, 2.882, -14.246], [-0.294, 6.031, -14.267], [-3.44, 5.25, -14.248], [-6.576, 4.441, -14.205], [0.724, 2.345, -13.009], [1.569, 5.486, -13.001], [-1.616, 4.742, -13.008], [-4.773, 3.91, -12.966], [-3.932, 7.061, -12.954], [-2.909, 3.381, -11.922], [0.219, 4.202, -11.906], [-0.573, 1.041, -11.804], [-5.306, 5.803, -11.856], [-2.128, 6.458, -11.788], [-3.832, 4.924, -9.896], [1.684, 3.628, -9.788], [-0.749, 2.851, -9.857], [-0.027, 6.114, -9.888], [1.206, 1.272, -9.648], [-2.008, 5.829, -8.761], [-1.816, 3.403, -7.643], [-5.995, 3.974, -7.607], [1.95, 4.555, -7.546], [-3.908, 3.902, -6.318], [-0.068, 0.022, -6.217], [0.051, 3.912, -6.225], [-3.921, 5.881, -4.852], [0.0, 1.96, -4.852], [-3.921, 1.96, -4.852], [-1.96, 1.96, -3.465], [-1.96, 5.881, -3.465], [1.96, 1.96, -3.465], [-1.96, 3.921, -2.079], [-5.881, 3.921, -2.079], [1.96, 3.921, -2.079], [0.0, 0.0, -0.693], [0.0, 3.921, -0.693], [-3.921, 3.921, -0.693], [0.0, 1.96, 0.693], [-3.921, 1.96, 0.693], [-3.921, 5.881, 0.693], [-1.96, 5.881, 2.079], [1.96, 1.96, 2.079], [-1.96, 1.96, 2.079], [-5.881, 3.921, 3.465], [1.96, 3.921, 3.465], [-1.96, 3.921, 3.465], [0.0, 3.921, 4.852], [-3.921, 3.921, 4.852], [0.0, 0.0, 4.852], [-3.883, 1.953, 6.204], [-3.934, 5.886, 6.274], [-0.058, 1.966, 6.23], [-1.88, 5.878, 7.578], [1.865, 1.997, 7.618], [-1.991, 1.942, 7.68], [-5.912, 3.922, 8.943], [-1.958, 3.942, 9.011], [1.865, 3.912, 9.129], [-3.957, 4.68, 10.136], [-3.9, 7.109, 10.233], [-0.122, 3.743, 10.585], [-1.773, 2.116, 12.325], [1.299, 2.34, 12.303], [-3.98, 3.986, 12.386], [-0.31, 5.298, 12.334], [-3.467, 7.513, 12.494], [-5.503, 2.942, 14.353], [-4.659, 6.076, 14.408], [-2.308, 3.685, 14.478], [-0.013, 1.361, 14.452], [0.844, 4.475, 14.487], [-2.865, 5.54, 15.539], [-5.99, 4.728, 15.536], [-3.627, 2.405, 15.557], [2.653, 3.937, 15.597], [-0.493, 3.192, 15.589], [-4.167, 4.201, 16.809], [-3.383, 7.344, 16.822], [1.337, 2.627, 16.824], [-1.029, 5.03, 16.803], [-1.797, 1.853, 16.873], [-2.35, 3.697, 18.107], [0.792, 4.472, 18.108], [-4.686, 6.042, 18.104], [-5.481, 2.917, 18.102], [0.019, 1.334, 18.11], [-6.01, 4.738, 19.385], [-2.864, 5.507, 19.385], [-0.529, 3.181, 19.377], [2.623, 3.956, 19.408], [-3.655, 2.382, 19.403], [-4.18, 4.217, 20.623], [-1.042, 4.987, 20.63], [1.313, 2.637, 20.63], [-3.393, 7.341, 20.626], [-1.828, 1.861, 20.632], [-0.006, 1.34, 21.854], [-4.686, 6.022, 21.883], [-2.355, 3.675, 21.86], [0.781, 4.454, 21.864], [-5.484, 2.902, 21.86], [-6.009, 4.72, 23.15], [-2.879, 5.503, 23.158], [-0.527, 3.161, 23.144], [2.616, 3.944, 23.141], [-3.672, 2.37, 23.158]]}}], "notes_on_the_results": {"notes": ["the search could add or remove atoms at the chemical potentials given, as if from a reservoir, and the interface energy includes what that gained; had the two crystals been their only source, with pure elements left over, the same cells would give 2.00 J/m², or less if those elements reacted in turn"]}, "run_times": ["structure search with the learned potential PET-MAD, 5 runs (108 to 238 atoms): 323 to 1,512 s each on 16 vCPUs (AMD EPYC, Intel Xeon).", "r²SCAN relaxation in our DFT code, 2 runs (108 to 186 atoms): 329 to 852 s each on 16 vCPUs (AMD EPYC).", "r²SCAN single point in our DFT code (186 atoms): 1,084 s on 16 vCPUs (AMD EPYC).", "r²SCAN single point in our DFT code (108 atoms): 199 s on 16 vCPUs (AMD EPYC)."]}